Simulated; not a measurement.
{"formula": "CdZrCl6", "space_group": "P-31m", "property": "orbital make-up of the electronic states", "method": {"name": "r²SCAN+rVV10, with Löwdin's projections of the states", "program": "our DFT code", "known_error": "In our tests on 61 crystals, our DFT code and VASP agreed within 0.05 eV on a centre and 1 point on a share nine times in ten, but another choice of orbitals often changes a share by 10 to 60% of itself, and typically moves a centre by 0.1 eV, or by 0.3 for an early metal's d and 0.7 for a metal's p."}, "notes": ["Our DFT code projects the states on free atoms' orbitals, made orthogonal by Löwdin's method, and our own script averages over energy, so counts and shares are approximate.", "A shell's centre is the mean energy of the middle 80% of its filled states, over all its element's atoms, and its marks are the means around their 10% and 90% points. Its count includes its share of the bonds, so a formally empty shell has one too.", "In our tests against measurement (in arXiv:1505.05245 and arXiv:2007.11150), r²SCAN put the d states of Zn and Cd 1.6 to 3.2 eV too high.", "Energies are from the valence-band top, and states are counted down to −17 eV. A shell may have gaps between its marks, so its centre is a mean and needn't be a level. Weight in a distant band can pull a mark far out, and the centre too.", "The shares of the highest filled and the lowest empty state are means over any states that are degenerate with them. Those within 0.3 eV can differ, since a flatter band nearby can outweigh that state.", "The rest of the states lies in shells that aren't named, such as most elements' outer s, or in no orbital, as between the atoms. Most metals' empty p shells aren't projected on, so their neighbours' counts and shares take in part of that weight.", "The remaining notes are on the crystal's structure and ground state.", "The gap of a halide in r²SCAN+rVV10 is typically 25 to 35% too narrow, by our tests."], "values": {"filled_shells": {"Cd 4d": {"electrons_per_atom": 10.0, "centre_eV": -6.75, "lower_mark_eV": -6.9, "upper_mark_eV": -6.3}, "Zr 4d": {"electrons_per_atom": 2.4, "centre_eV": null, "lower_mark_eV": null, "upper_mark_eV": -1.6}, "Cl 3p": {"electrons_per_atom": 5.4, "centre_eV": -1.47, "lower_mark_eV": -3.0, "upper_mark_eV": -0.3}}, "shares_within_0.3_eV_of_the_valence_band_top_percent": {"Cl 3p": 98, "Cd 4d": 2}, "shares_within_0.3_eV_of_the_conduction_band_bottom_percent": {"Zr 4d": 78, "Cl 3p": 15, "the rest": 6}, "shares_of_the_highest_filled_state_percent": {"Cl 3p": 100}, "shares_of_the_lowest_empty_state_percent": {"Zr 4d": 81, "Cl 3p": 7, "Cd 4d": 1, "the rest": 12}}, "structure": {"cell": {"a": 6.252, "c": 6.505}, "sites": [["Cd", "1a", 0, 0, 0], ["Zr", "1b", 0, 0, 0.5], ["Cl", "6k", 0.3166, 0, 0.2692]], "relaxed_in": "r²SCAN+rVV10", "starting_structure": "a calculated one from the Alexandria database"}, "ground_state": {"method": "r²SCAN+rVV10", "program": "our DFT code", "energy_above_hull_meV_per_atom": 62, "magnetic_order": "none"}, "notes_on_the_results": {"notes": ["Part of Zr 4d lies far down, among the s bands, which pull its lower mark down to −12.3 eV, and can pull its centre too, which comes out at −3.36 eV, so neither is given as a value.", "The remaining notes are on the crystal's structure and ground state.", "The crystal's relaxation began in space group C2/m with 8 atoms in the primitive cell, and ended within 0.03 Å of the higher symmetry of space group P-31m."]}, "run_times": {"this_property": ["Our DFT code, r²SCAN+rVV10 single point with density of states (8 atoms, 100 k-points, 900-point k-mesh for the density of states): 19 s on 16 vCPUs (Intel Xeon)."]}}